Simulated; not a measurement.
{"formula": "V2GeN", "space_group": "P6_3/mmc", "property": "magnetic ground state among collinear orders", "method": {"name": "r²SCAN", "program": "dft", "known_error": "On metals of V to Ni other than oxides and halides in our tests, it told rightly whether a magnet has a net moment or is an antiferromagnet in 82 of 96, made strong magnets' net moments 14% too large on average, and gave moments to 13 of 22 that have no magnetic order. Its competing phases and elements may have used any of our builds. Put on one zero, their energies agreed within 0.13 meV per atom in nine of ten, but about one magnetic run in fifty ended in another state."}, "notes": ["The moments are spins alone, and a site's is that within a sphere whose radius is about 0.4 of its atom's shortest bond.", "Plain r²SCAN's moments in the antiferromagnetic metals that we tested were about right where the measured ones are large, but 1 to 2 μB too high where those are about 2 μB or less. Plain r²SCAN also gives moments, small or large, to many metals that have no magnetic order."], "caution": "Some of these results are doubtful; see the notes after them.", "values": {"magnetic_order": "antiferromagnetic", "kind_of_order_is_decided_in_this_method": true, "net_moment_μB_per_formula_unit": 0.0, "site_moments_μB": {"V": [1.0, -1.0], "Ge": [0.05, -0.05]}, "list_of_orders": [{"order": "the ground state's order (spins opposed in all of the V–V pairs at 2.69 Å, none at 3.95 Å and all at 4.01 Å)", "energy_meV_per_magnetic_atom": -33}, {"order": "spins opposed in 1/3 of the V–V pairs at 2.69 Å, none at 3.95 Å and all at 4.01 Å (0.5 μB on V)", "energy_meV_per_magnetic_atom": -4.3}, {"order": "spins opposed in 2/3 of the V–V pairs at 2.69 Å, none at 3.95 Å and none at 4.01 Å (0.5 μB on V)", "energy_meV_per_magnetic_atom": -4.0}, {"order": "spins opposed in all of the V–V pairs at 2.69 Å, all at 3.95 Å and all at 4.01 Å (0.5 μB on V)", "energy_meV_per_magnetic_atom": -1.3}, {"order": "parallel spins (0.2 μB on V)", "energy_meV_per_magnetic_atom": 0}]}, "structure": {"cell": {"a": 3.001, "c": 12.208}, "sites": [["V", "4f", "1/3", "2/3", 0.5852], ["Ge", "2c", "1/3", "2/3", 0.25], ["N", "2a", 0, 0, 0]], "relaxed_in": "r²SCAN", "starting_structure": "a calculated one, made by putting other elements into a structure from the Materials Project or the Crystallography Open Database and relaxing it with the learned potential PET-OMat"}, "ground_state": {"method": "r²SCAN", "program": "dft", "energy_above_hull_meV_per_atom": 48}, "notes_on_the_results": {"notes": ["By their coarse meshes of k-points, the list's energies can be several meV off.", "Spins are opposed in all of the V–V pairs at 2.71 Å and in none at 3.00 Å. The spins form (001) layers 2.1 to 4.0 Å apart, two up and two down. The pairs that N bridges at over 140° are V–N–V at 4.04 Å (180°), all opposed.", "This is the lowest state found from 11 collinear starts. The list's distances and energies, per V, are from rougher runs with fewer k-points, on the structure relaxed from parallel spins. With the two compared states relaxed and with the full k-points, this state lies 45 meV per V below parallel spins. The list leaves out the state without moments, which lies at +0.4."]}}